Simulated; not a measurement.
{"formula": "CaAgAu2Zn2", "space_group": "P-3m1", "property": "optical response and colour of a metal", "method": {"name": "r²SCAN", "program": "dft", "known_error": "In our tests on 21 metals, its reflectance near 633 nm missed the measured one by 4 percentage points in the median, but by 19 to 28 in copper, TiN and AuAl₂, and in an earlier test by 38 in VN."}, "notes": ["The spectrum is that of independent particles, without local fields or spin–orbit coupling. The free electrons' damping isn't calculated, but taken as 0.1 eV. The transitions between bands are smeared by 0.1 eV, and their lifetimes, which would smooth peaks and dips, are left out.", "A reflectance is a flat surface's at normal incidence, and the colour is that of its mirror reflection in daylight. They and ε are means over polarisations. The film is free-standing and has that mean ε, and the sunlight is AM1.5G. The sphere is far smaller than the wavelength, and a value for a range is a mean over photon energy. The dip is the lowest clear local minimum from 390 to 750 nm, and its place is only rough.", "r²SCAN puts the filled d bands of Au too high, so any transitions from them begin too low, in a true metal by some tenths of an eV.", "The lowest plasmon is taken as the first energy at which ε₁ rises through zero with an ε₂ under 2, or under 5 if that zero is sharp. The strongest peak of energy loss can lie far higher."], "structure": {"cell": {"a": 4.469, "c": 6.63}, "sites": [["Ca", "1a", 0, 0, 0], ["Ag", "1b", 0, 0, 0.5], ["Au", "2d", "1/3", "2/3", 0.2765], ["Zn", "2d", "1/3", "2/3", 0.6896]], "relaxed_in": "r²SCAN", "starting_structure": "a calculated one from the Alexandria database"}, "values": {"unscreened_plasma_energy_of_free_electrons_eV": 6.24, "least_unscreened_plasma_energy_over_polarisations_eV": 4.78, "polarisation_of_plasmon_and_onset": "across c", "lowest_plasmon_eV": 3.3, "interband_onset_eV": null, "width_of_clear_window_above_plasmon_eV": 0.0, "reflectance_percent": {"450 nm": 73, "550 nm": 72, "633 nm": 71, "650 nm": 71}, "permittivity_at_633_nm": {"ε1": -8.1, "ε2": 11}, "dip_in_reflectance": {"wavelength_nm": 720, "reflectance_percent": 70}, "interband_ε2": {"0.5 eV": 79, "0.75 eV": 58, "1 eV": 34, "1.25 eV": 23, "1.5 eV": 13, "2 eV": 12, "3 eV": 4.5, "5 eV": 4.3}, "plasmonic_quality_−ε1/ε2_at_633_nm": 0.71, "colour_CIELAB": {"L*": 88, "a*": -2, "b*": 0, "C*": 2}, "sunlight_absorbed_by_an_opaque_piece_percent": 25, "daylight_through_a_10_nm_film_percent": 31, "width_of_hyperbolic_range_eV": 0.0, "absorption_of_a_small_sphere_in_water_um2_per_um3": {"400 to 700 nm": 27, "700 to 1350 nm": 4.4}, "mean_interband_ε2_from_800_to_2500_nm": 40}, "ground_state": {"method": "r²SCAN", "program": "dft", "energy_above_hull_meV_per_atom": 8, "magnetic_order": "none"}, "notes_on_the_results": {"notes": ["The free electrons' plasma energy is 6.24 eV (6.9 across c and 4.8 along c). The plasmon is given for light polarised across c, where the crystal conducts best. With the transitions between bands, the lowest plasmon lies at 3.30 eV, where that polarisation's ε₁ rises through zero and ε₂, with the free electrons' part, is 2.4. With such a loss a zero counts only if its width is under a fifth of its energy, and this one's width is 0.25 eV, which depends on the assumed damping. By axis, the lowest plasmons are: 3.30 eV across c and none under 8 eV (a zero at 1.62 eV is too damped) along c.", "Up to 8 eV, the mean ε₂ of the transitions between bands has local peaks of 83 at 0.6 eV, 13 at 2.2 eV and 7.7 at 3.7 eV. For light polarised across c, the ε₂ of the transitions between bands is already over 1 at 0.3 eV, the lowest energy that is looked at, so no onset is given. It is over 1 at the plasmon, so no clear window, in which it would stay under 1, opens there.", "At 633 nm, by axis, ε is −17 + 8.0i across c and 9.2 + 18i along c. Depending on the polarisation, it reflects 82% across c and 47% along c, a contrast of 35 points.", "Between 0.5 and 5 eV, a small sphere of it in water absorbs with its most prominent peak at 3.09 eV, where its cross-section for each volume is 100 μm² per μm³ and ε is −3.2 + 2.4i for the polarisation that absorbs most. The sphere's plasmon needs ε₁ near −3.5 and a small ε₂.", "From 5.19 eV to 5.90 eV, ε₁ is negative for one polarisation and positive for another, and that is the widest of several such stretches. But to count as hyperbolic it has to be larger in size than ε₂ in both, and no such range is 0.05 eV wide. Within that stretch it comes nearest at 5.56 eV, where ε is −1.3 + 4.0i across c and 0.39 + 3.8i along c."]}, "run_times": {"this_property": ["r²SCAN single point with independent-particle optics (6 atoms, 700 k-points, 39 empty bands, k·p interpolation between the k-points): 46 min on 4 vCPUs (AMD EPYC)."]}}